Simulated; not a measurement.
{"formula": "Ba2RuN2", "space_group": "I4/mmm", "property": "spin–orbit splittings at the band edges", "method": {"name": "r²SCAN with spin–orbit coupling", "program": "dft", "known_error": "In our tests on 11 semiconductors with no atom heavier than tellurium, r²SCAN's split-off energies were typically 5% under the measured ones (in Carrier and Wei, arXiv:cond-mat/0403409), while its gaps are usually too narrow, and its spin splittings have had only one test against measurement (Sakano et al., arXiv:1205.3005)."}, "notes": ["The bands, and so the gap, were made self-consistent with spin–orbit coupling, with no atom moved.", "The crystal has an inversion, which with time reversal keeps every level twofold, so no band's spins are split.", "Coordinates of k are in the reciprocal axes of the conventional cell."], "caution": "The crystal's structure or ground state is in some doubt; see the notes after the results.", "values": {"r²SCAN_gap_without_the_coupling_eV": 0.06, "r²SCAN_gap_with_the_coupling_eV": 0.07, "valence_top_at": "zone-boundary point k = (0.5, 0.5, 0.5)", "conduction_bottom_at": "zone-boundary point k = (0.5, 0.5, 0)", "valence_spin_splitting_meV": 0, "valence_spin_splitting_coefficient_α_eV_Å": 0, "conduction_spin_splitting_meV": 0, "conduction_spin_splitting_coefficient_α_eV_Å": 0}, "structure": {"cell": {"a": 4.165, "c": 13.085}, "sites": [["Ba", "4e", 0, 0, 0.3612], ["Ru", "2a", 0, 0, 0], ["N", "4e", 0, 0, 0.1382]], "relaxed_in": "r²SCAN", "starting_structure": "a calculated one from the Materials Project"}, "ground_state": {"method": "r²SCAN", "program": "dft", "energy_above_hull_meV_per_atom": 82, "magnetic_order": "none"}, "notes_on_the_results": {"notes": ["Without the coupling, neither edge is a threefold level that lies clear of the other bands, so no split-off energy is given.", "The remaining notes are on the crystal's structure and ground state.", "In r²SCAN, a gap as narrow as this crystal's is often half the real one, or less."]}, "run_times": {"this_property": ["r²SCAN+SOC single point with band energies (5 atoms, 243 k-points, with a search for the band edges over many further k-points): 12 s on 16 vCPUs (AMD EPYC)."]}}